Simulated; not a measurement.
{"formula": "Cu2Cr3TaS8", "space_group": "R-3m", "property": "band gap and magnetic moments under pressure", "method": {"name": "r²SCAN, from cells of slightly less and more volume with the shape and atoms relaxed, at 0 K", "program": "dft", "known_error": "In our tests of r²SCAN on nine mostly stiff crystals without moments, the gap's dE/d ln V was on average 1.0 eV from the measured one and its dE/dP 7 meV per GPa, though a soft crystal's error per GPa can be many times that, and those tests say nothing of a magnet's slopes."}, "notes": ["The remaining notes are on the crystal's structure and ground state.", "r²SCAN can choose the wrong magnetic order, or give one to a crystal that really has none."], "caution": "Some of these results are doubtful; see the notes after them.", "structure": {"cell": {"a": 7.084, "c": 16.985}, "sites": [["Cu", "6c", 0, 0, 0.3729], ["Cr", "9d", 0.5, 0, 0.5], ["Ta", "3a", 0, 0, 0], ["S", "6c", 0, 0, 0.2408], ["S", "18h", 0.1599, 0.8401, 0.0862]], "relaxed_in": "r²SCAN", "starting_structure": "a calculated one from the Materials Project"}, "values": {"gap_slope_with_pressure_meV_per_GPa": null, "gap_slope_with_log_volume_eV": null, "least_direct_gap_slope_with_log_volume_eV": null, "log_moment_slope_with_log_volume": 0.44, "hydrostatic_bulk_modulus_GPa": 96.5}, "ground_state": {"method": "r²SCAN", "program": "dft", "energy_above_hull_meV_per_atom": 0, "band_gap_eV": 0.06, "band_gap_with_spin_orbit_eV": 0.0, "magnetic_order": "antiferromagnetic"}, "notes_on_the_results": {"notes": ["With 1% less and more volume (steps of 0.01 in ln V), and the shape and atoms relaxed, in the same magnetic order, the pressure changes by +0.99 and −0.94 GPa, which is a bulk modulus of 96.5 GPa. Each 1% of volume changes a by 0.32% and c by 0.37%.", "The r²SCAN gap falls under 0.05 eV, which counts as none, when squeezed, so no slope is given. From the squeezed cell to the stretched one, the conduction bands begin 0.045, 0.058 and 0.070 eV above the top of the valence bands.", "The integral of the spin density's size, which is 0.73 μB per atom, changes by −0.44% when squeezed and by +0.44% when stretched, so d ln m/d ln V is 0.44.", "Spin–orbit coupling closes the gap in r²SCAN, so these values, which leave it out, may be far off.", "The remaining notes are on the crystal's structure and ground state.", "Calculated moments can open a gap as narrow as this crystal's in one that is really a metal, as r²SCAN's do in TaSe₂, though a real gap may also be wider."]}, "run_times": {"this_property": ["r²SCAN relaxation in a fixed cell, 5 runs (28 atoms, 196 k-points, spin-polarised): from 39 s (1 step) to 83 s (4 steps) on 16 vCPUs (AMD EPYC), summing to 4.9 min.", "r²SCAN single point with band energies, 3 runs (28 atoms, 196 k-points, bands at 68 k-points, spin-polarised): 53 to 77 s each on 16 vCPUs (AMD EPYC), summing to 3.1 min.", "Together these used 2.1 vCPU-hours."]}}